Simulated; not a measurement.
{"series": "A molecule breaks one of a surface atom's bonds (the proton's relay: none; the surface: Si₀.₅Ge₀.₅(100)-(2×1), with one H on each dimer atom; the site: 1; the bond: to *Ge (a back bond); the atom's end groups: H; the atom's bonds to the solid: 3)", "what_changes": "the etchant", "about": "These values are gathered from the members' own records, and the series may have further members that aren't given here. A pair of members is compared in the methods that have both. The methods disagree on it if two put it in opposite orders, each by more than any stated margin, and it's otherwise too close to tell if one is within that margin. Signs are counted likewise. A percentage is null where the mean size is within the margin. Agreement between methods doesn't show that they're right.", "quantities": [{"quantity": "the barrier from the lowest earlier minimum on the surface to the saddle, in eV", "methods_and_checks": ["Plane-wave PAW DFT on slabs in the DFT code, with no zero-point terms. A learned potential proposed the structures, r²SCAN+rVV10 converged them, and any other method is a single point on those. Where 17 saddles from the same search were set against experiments, mostly for small molecules on silicon and metals, r²SCAN+rVV10's energy from the gas was off by 0.38 eV on average (70% of their mean size), and too low in 16. Against seven measured activation energies of eliminations from silanes, halodisilanes and germanes in the gas, r²SCAN+rVV10 with zero-point terms was off by 0.18 eV on average (8%), and missed our mark on the changes between like reactions (0.28 eV off, or about 100% of their mean size). On those molecules ωB97M-V (7%) and CCSD(T) (5%) met our marks. The highest step of one atom's removal didn't predict the measured activation energies of eight whole etches of Si and SiO₂, and missed our mark. Three of those, all by halogens or their atoms, had a stage for which no path to a stable product was found, and the other five were off by 0.8 eV on average (about 80%). RPBE has no dispersion term, so can put a state that dispersion binds, as it does a large adsorbed molecule, far too high. The methods' agreement is therefore also counted without it."], "members": [{"member": "Cl₂", "note": "No path was found. A search for the etchant's first reaction there has a record of its own."}, {"member": "F₂", "note": "No path was found. A search for the etchant's first reaction there has a record of its own."}, {"member": "HCl", "note": "No path was found."}, {"member": "HF", "note": "Its own record lists a doubt.", "r²SCAN+rVV10": 1.7, "HSE06-D3(BJ)": 1.85, "rev-vdW-DF2": 1.56, "RPBE": 1.63, "ωB97M-V": 1.92}, {"member": "H₂O", "note": "Its own record lists a doubt.", "r²SCAN+rVV10": 1.67, "HSE06-D3(BJ)": 1.8, "rev-vdW-DF2": 1.58, "RPBE": 1.67, "ωB97M-V": 1.86}, {"member": "H₂O₂", "note": "The etchant first binds elsewhere (Si55–O82), so the path includes its moves there and back."}], "agreement": {"margin": 0.03, "all methods but RPBE": {"on_each_member's_sign": {"agree": 2, "disagree": 0}, "on_each_pair's_order": {"agree": 0, "disagree": 0, "too_close_to_tell": 1}}, "all methods": {"on_each_member's_sign": {"agree": 2, "disagree": 0}, "on_each_pair's_order": {"agree": 0, "disagree": 1}}, "HSE06-D3(BJ) against r²SCAN+rVV10": {"on_each_member's_sign": {"agree": 2, "disagree": 0}, "on_each_pair's_order": {"agree": 0, "disagree": 0, "too_close_to_tell": 1}, "mean_difference": 0.14, "mean_absolute_difference_as_percent_of_the_mean_size": 8.3, "mean_absolute_difference_in_changes_between_members_as_percent_of_their_mean_size": 66.7}, "rev-vdW-DF2 against r²SCAN+rVV10": {"on_each_member's_sign": {"agree": 2, "disagree": 0}, "on_each_pair's_order": {"agree": 0, "disagree": 0, "too_close_to_tell": 1}, "mean_difference": -0.115, "mean_absolute_difference_as_percent_of_the_mean_size": 6.8, "mean_absolute_difference_in_changes_between_members_as_percent_of_their_mean_size": 166.7}, "ωB97M-V against r²SCAN+rVV10": {"on_each_member's_sign": {"agree": 2, "disagree": 0}, "on_each_pair's_order": {"agree": 0, "disagree": 0, "too_close_to_tell": 1}, "mean_difference": 0.205, "mean_absolute_difference_as_percent_of_the_mean_size": 12.2, "mean_absolute_difference_in_changes_between_members_as_percent_of_their_mean_size": 100.0}, "RPBE against r²SCAN+rVV10": {"on_each_member's_sign": {"agree": 2, "disagree": 0}, "on_each_pair's_order": {"agree": 0, "disagree": 0, "too_close_to_tell": 1}, "mean_difference": -0.035, "mean_absolute_difference_as_percent_of_the_mean_size": 2.1, "mean_absolute_difference_in_changes_between_members_as_percent_of_their_mean_size": 233.3}}}, {"quantity": "the largest rise on the whole way from the reactants to the products, any desorption included, in eV", "methods_and_checks": ["Plane-wave PAW DFT on slabs in the DFT code, with no zero-point terms. A learned potential proposed the structures, r²SCAN+rVV10 converged them, and any other method is a single point on those. Where 17 saddles from the same search were set against experiments, mostly for small molecules on silicon and metals, r²SCAN+rVV10's energy from the gas was off by 0.38 eV on average (70% of their mean size), and too low in 16. Against seven measured activation energies of eliminations from silanes, halodisilanes and germanes in the gas, r²SCAN+rVV10 with zero-point terms was off by 0.18 eV on average (8%), and missed our mark on the changes between like reactions (0.28 eV off, or about 100% of their mean size). On those molecules ωB97M-V (7%) and CCSD(T) (5%) met our marks. The highest step of one atom's removal didn't predict the measured activation energies of eight whole etches of Si and SiO₂, and missed our mark. Three of those, all by halogens or their atoms, had a stage for which no path to a stable product was found, and the other five were off by 0.8 eV on average (about 80%). RPBE has no dispersion term, so can put a state that dispersion binds, as it does a large adsorbed molecule, far too high. The methods' agreement is therefore also counted without it."], "members": [{"member": "Cl₂", "note": "No path was found. A search for the etchant's first reaction there has a record of its own."}, {"member": "F₂", "note": "No path was found. A search for the etchant's first reaction there has a record of its own."}, {"member": "HCl", "note": "No path was found."}, {"member": "HF", "note": "Its own record lists a doubt.", "r²SCAN+rVV10": 1.7, "HSE06-D3(BJ)": 1.85, "rev-vdW-DF2": 1.56, "RPBE": 1.68, "ωB97M-V": 1.92}, {"member": "H₂O", "note": "Its own record lists a doubt.", "r²SCAN+rVV10": 1.67, "HSE06-D3(BJ)": 1.8, "rev-vdW-DF2": 1.58, "RPBE": 1.77, "ωB97M-V": 1.86}, {"member": "H₂O₂", "note": "The etchant first binds elsewhere (Si55–O82), so the path includes its moves there and back."}], "agreement": {"margin": 0.03, "all methods but RPBE": {"on_each_member's_sign": {"agree": 2, "disagree": 0}, "on_each_pair's_order": {"agree": 0, "disagree": 0, "too_close_to_tell": 1}}, "all methods": {"on_each_member's_sign": {"agree": 2, "disagree": 0}, "on_each_pair's_order": {"agree": 0, "disagree": 1}}, "HSE06-D3(BJ) against r²SCAN+rVV10": {"on_each_member's_sign": {"agree": 2, "disagree": 0}, "on_each_pair's_order": {"agree": 0, "disagree": 0, "too_close_to_tell": 1}, "mean_difference": 0.14, "mean_absolute_difference_as_percent_of_the_mean_size": 8.3, "mean_absolute_difference_in_changes_between_members_as_percent_of_their_mean_size": 66.7}, "rev-vdW-DF2 against r²SCAN+rVV10": {"on_each_member's_sign": {"agree": 2, "disagree": 0}, "on_each_pair's_order": {"agree": 0, "disagree": 0, "too_close_to_tell": 1}, "mean_difference": -0.115, "mean_absolute_difference_as_percent_of_the_mean_size": 6.8, "mean_absolute_difference_in_changes_between_members_as_percent_of_their_mean_size": 166.7}, "ωB97M-V against r²SCAN+rVV10": {"on_each_member's_sign": {"agree": 2, "disagree": 0}, "on_each_pair's_order": {"agree": 0, "disagree": 0, "too_close_to_tell": 1}, "mean_difference": 0.205, "mean_absolute_difference_as_percent_of_the_mean_size": 12.2, "mean_absolute_difference_in_changes_between_members_as_percent_of_their_mean_size": 100.0}, "RPBE against r²SCAN+rVV10": {"on_each_member's_sign": {"agree": 2, "disagree": 0}, "on_each_pair's_order": {"agree": 0, "disagree": 0, "too_close_to_tell": 1}, "mean_difference": 0.04, "mean_absolute_difference_as_percent_of_the_mean_size": 3.6, "mean_absolute_difference_in_changes_between_members_as_percent_of_their_mean_size": 400.0}}}, {"quantity": "the saddle's energy from the gas, in eV", "methods_and_checks": ["Plane-wave PAW DFT on slabs in the DFT code, with no zero-point terms. A learned potential proposed the structures, r²SCAN+rVV10 converged them, and any other method is a single point on those. Where 17 saddles from the same search were set against experiments, mostly for small molecules on silicon and metals, r²SCAN+rVV10's energy from the gas was off by 0.38 eV on average (70% of their mean size), and too low in 16. Against seven measured activation energies of eliminations from silanes, halodisilanes and germanes in the gas, r²SCAN+rVV10 with zero-point terms was off by 0.18 eV on average (8%), and missed our mark on the changes between like reactions (0.28 eV off, or about 100% of their mean size). On those molecules ωB97M-V (7%) and CCSD(T) (5%) met our marks. The highest step of one atom's removal didn't predict the measured activation energies of eight whole etches of Si and SiO₂, and missed our mark. Three of those, all by halogens or their atoms, had a stage for which no path to a stable product was found, and the other five were off by 0.8 eV on average (about 80%). RPBE has no dispersion term, so can put a state that dispersion binds, as it does a large adsorbed molecule, far too high. The methods' agreement is therefore also counted without it."], "members": [{"member": "Cl₂", "note": "No path was found. A search for the etchant's first reaction there has a record of its own."}, {"member": "F₂", "note": "No path was found. A search for the etchant's first reaction there has a record of its own."}, {"member": "HCl", "note": "No path was found."}, {"member": "HF", "note": "Its own record lists a doubt.", "r²SCAN+rVV10": 1.47, "HSE06-D3(BJ)": 1.66, "rev-vdW-DF2": 1.38, "RPBE": 1.68, "ωB97M-V": 1.71}, {"member": "H₂O", "note": "Its own record lists a doubt.", "r²SCAN+rVV10": 1.42, "HSE06-D3(BJ)": 1.58, "rev-vdW-DF2": 1.37, "RPBE": 1.77, "ωB97M-V": 1.61}, {"member": "H₂O₂", "note": "The etchant first binds elsewhere (Si55–O82), so the path includes its moves there and back."}], "agreement": {"margin": 0.03, "all methods but RPBE": {"on_each_member's_sign": {"agree": 2, "disagree": 0}, "on_each_pair's_order": {"agree": 0, "disagree": 0, "too_close_to_tell": 1}}, "all methods": {"on_each_member's_sign": {"agree": 2, "disagree": 0}, "on_each_pair's_order": {"agree": 0, "disagree": 1}}, "HSE06-D3(BJ) against r²SCAN+rVV10": {"on_each_member's_sign": {"agree": 2, "disagree": 0}, "on_each_pair's_order": {"agree": 1, "disagree": 0}, "mean_difference": 0.175, "mean_absolute_difference_as_percent_of_the_mean_size": 12.1, "mean_absolute_difference_in_changes_between_members_as_percent_of_their_mean_size": 60.0}, "rev-vdW-DF2 against r²SCAN+rVV10": {"on_each_member's_sign": {"agree": 2, "disagree": 0}, "on_each_pair's_order": {"agree": 0, "disagree": 0, "too_close_to_tell": 1}, "mean_difference": -0.07, "mean_absolute_difference_as_percent_of_the_mean_size": 4.8, "mean_absolute_difference_in_changes_between_members_as_percent_of_their_mean_size": 80.0}, "ωB97M-V against r²SCAN+rVV10": {"on_each_member's_sign": {"agree": 2, "disagree": 0}, "on_each_pair's_order": {"agree": 1, "disagree": 0}, "mean_difference": 0.215, "mean_absolute_difference_as_percent_of_the_mean_size": 14.9, "mean_absolute_difference_in_changes_between_members_as_percent_of_their_mean_size": 100.0}, "RPBE against r²SCAN+rVV10": {"on_each_member's_sign": {"agree": 2, "disagree": 0}, "on_each_pair's_order": {"agree": 0, "disagree": 1}, "mean_difference": 0.28, "mean_absolute_difference_as_percent_of_the_mean_size": 19.4, "mean_absolute_difference_in_changes_between_members_as_percent_of_their_mean_size": 280.0}}}, {"quantity": "the adsorption energy, in eV", "methods_and_checks": ["Plane-wave PAW DFT on slabs in the DFT code, with no zero-point terms. A learned potential proposed the structures, r²SCAN+rVV10 converged them, and any other method is a single point on those. Where 17 saddles from the same search were set against experiments, mostly for small molecules on silicon and metals, r²SCAN+rVV10's energy from the gas was off by 0.38 eV on average (70% of their mean size), and too low in 16. Against seven measured activation energies of eliminations from silanes, halodisilanes and germanes in the gas, r²SCAN+rVV10 with zero-point terms was off by 0.18 eV on average (8%), and missed our mark on the changes between like reactions (0.28 eV off, or about 100% of their mean size). On those molecules ωB97M-V (7%) and CCSD(T) (5%) met our marks. The highest step of one atom's removal didn't predict the measured activation energies of eight whole etches of Si and SiO₂, and missed our mark. Three of those, all by halogens or their atoms, had a stage for which no path to a stable product was found, and the other five were off by 0.8 eV on average (about 80%). RPBE has no dispersion term, so can put a state that dispersion binds, as it does a large adsorbed molecule, far too high. The methods' agreement is therefore also counted without it."], "members": [{"member": "Cl₂", "note": "Its own record lists a doubt. A search for the etchant's first reaction there has a record of its own.", "r²SCAN+rVV10": -0.3, "HSE06-D3(BJ)": -0.3, "rev-vdW-DF2": -0.33, "RPBE": 0.07}, {"member": "HCl", "note": "Its own record lists a doubt.", "r²SCAN+rVV10": -0.2, "HSE06-D3(BJ)": -0.25, "rev-vdW-DF2": -0.19, "RPBE": 0.14, "ωB97M-V": -0.22}, {"member": "HF", "note": "Its own record lists a doubt.", "r²SCAN+rVV10": -0.23, "HSE06-D3(BJ)": -0.18, "rev-vdW-DF2": -0.18, "RPBE": 0.05, "ωB97M-V": -0.21}, {"member": "H₂O", "note": "Its own record lists a doubt.", "r²SCAN+rVV10": -0.25, "HSE06-D3(BJ)": -0.23, "rev-vdW-DF2": -0.21, "RPBE": 0.09, "ωB97M-V": -0.25}, {"member": "H₂O₂", "note": "Its own record lists a doubt.", "r²SCAN+rVV10": -0.3, "HSE06-D3(BJ)": -0.27, "rev-vdW-DF2": -0.27, "RPBE": 0.11}], "agreement": {"margin": 0.03, "all methods but RPBE": {"on_each_member's_sign": {"agree": 5, "disagree": 0}, "on_each_pair's_order": {"agree": 5, "disagree": 0, "too_close_to_tell": 5}}, "all methods": {"on_each_member's_sign": {"agree": 0, "disagree": 5}, "on_each_pair's_order": {"agree": 1, "disagree": 3, "too_close_to_tell": 6}}, "HSE06-D3(BJ) against r²SCAN+rVV10": {"on_each_member's_sign": {"agree": 5, "disagree": 0}, "on_each_pair's_order": {"agree": 5, "disagree": 0, "too_close_to_tell": 5}, "mean_difference": 0.01, "mean_absolute_difference_as_percent_of_the_mean_size": 11.7, "mean_absolute_difference_in_changes_between_members_as_percent_of_their_mean_size": 85.2}, "rev-vdW-DF2 against r²SCAN+rVV10": {"on_each_member's_sign": {"agree": 5, "disagree": 0}, "on_each_pair's_order": {"agree": 6, "disagree": 0, "too_close_to_tell": 4}, "mean_difference": 0.02, "mean_absolute_difference_as_percent_of_the_mean_size": 12.5, "mean_absolute_difference_in_changes_between_members_as_percent_of_their_mean_size": 70.4}, "ωB97M-V against r²SCAN+rVV10": {"on_each_member's_sign": {"agree": 3, "disagree": 0}, "on_each_pair's_order": {"agree": 0, "disagree": 0, "too_close_to_tell": 3}, "mean_difference": 0.0, "mean_absolute_difference_as_percent_of_the_mean_size": 5.9, "mean_absolute_difference_in_changes_between_members_as_percent_of_their_mean_size": 80.0}, "RPBE against r²SCAN+rVV10": {"on_each_member's_sign": {"agree": 0, "disagree": 5}, "on_each_pair's_order": {"agree": 2, "disagree": 1, "too_close_to_tell": 7}, "mean_difference": 0.348, "mean_absolute_difference_as_percent_of_the_mean_size": 135.9, "mean_absolute_difference_in_changes_between_members_as_percent_of_their_mean_size": 107.4}}}, {"quantity": "the reaction energy, in eV", "methods_and_checks": ["Plane-wave PAW DFT on slabs in the DFT code, with no zero-point terms. A learned potential proposed the structures, r²SCAN+rVV10 converged them, and any other method is a single point on those. Where 17 saddles from the same search were set against experiments, mostly for small molecules on silicon and metals, r²SCAN+rVV10's energy from the gas was off by 0.38 eV on average (70% of their mean size), and too low in 16. Against seven measured activation energies of eliminations from silanes, halodisilanes and germanes in the gas, r²SCAN+rVV10 with zero-point terms was off by 0.18 eV on average (8%), and missed our mark on the changes between like reactions (0.28 eV off, or about 100% of their mean size). On those molecules ωB97M-V (7%) and CCSD(T) (5%) met our marks. The highest step of one atom's removal didn't predict the measured activation energies of eight whole etches of Si and SiO₂, and missed our mark. Three of those, all by halogens or their atoms, had a stage for which no path to a stable product was found, and the other five were off by 0.8 eV on average (about 80%). RPBE has no dispersion term, so can put a state that dispersion binds, as it does a large adsorbed molecule, far too high. The methods' agreement is therefore also counted without it."], "members": [{"member": "Cl₂", "note": "Its own record lists a doubt. A search for the etchant's first reaction there has a record of its own.", "r²SCAN+rVV10": -1.85, "HSE06-D3(BJ)": -1.79, "rev-vdW-DF2": -1.79, "RPBE": -1.04, "ωB97M-V": -1.83}, {"member": "F₂", "note": "Its own record lists a doubt. A search for the etchant's first reaction there has a record of its own. It's to the lowest product found. The first search's product gives -5.56 eV in r²SCAN+rVV10. ", "r²SCAN+rVV10": -5.83, "HSE06-D3(BJ)": -5.56, "rev-vdW-DF2": -5.57, "RPBE": -5.04, "ωB97M-V": -5.85}, {"member": "HCl", "note": "Its own record lists a doubt. It's to the lowest product found. The first search's product gives +0.09 eV in r²SCAN+rVV10. ", "r²SCAN+rVV10": -0.03, "HSE06-D3(BJ)": 0.01, "rev-vdW-DF2": -0.03, "RPBE": 0.36, "ωB97M-V": -0.02}, {"member": "HF", "note": "Its own record lists a doubt. It's to the lowest product found. The path's own is +0.30 eV in r²SCAN+rVV10. ", "r²SCAN+rVV10": 0.11, "HSE06-D3(BJ)": 0.32, "rev-vdW-DF2": 0.16, "RPBE": 0.47, "ωB97M-V": 0.16}, {"member": "H₂O", "note": "Its own record lists a doubt. It's to the lowest product found. The path's own is +0.69 eV in r²SCAN+rVV10. ", "r²SCAN+rVV10": 0.56, "HSE06-D3(BJ)": 0.71, "rev-vdW-DF2": 0.57, "RPBE": 0.95, "ωB97M-V": 0.58}, {"member": "H₂O₂", "note": "Its own record lists a doubt. It's to the lowest product found, which is at another bond or site than the path. The path's own is -2.81 eV in r²SCAN+rVV10.", "r²SCAN+rVV10": -2.92, "HSE06-D3(BJ)": -2.71, "rev-vdW-DF2": -2.77, "RPBE": -2.17}], "agreement": {"margin": 0.03, "all methods but RPBE": {"on_each_member's_sign": {"agree": 5, "disagree": 0, "too_close_to_tell": 1}, "on_each_pair's_order": {"agree": 15, "disagree": 0}}, "all methods": {"on_each_member's_sign": {"agree": 5, "disagree": 0, "too_close_to_tell": 1}, "on_each_pair's_order": {"agree": 15, "disagree": 0}}, "HSE06-D3(BJ) against r²SCAN+rVV10": {"on_each_member's_sign": {"agree": 5, "disagree": 0, "too_close_to_tell": 1}, "on_each_pair's_order": {"agree": 15, "disagree": 0}, "mean_difference": 0.157, "mean_absolute_difference_as_percent_of_the_mean_size": 8.3, "mean_absolute_difference_in_changes_between_members_as_percent_of_their_mean_size": 3.9}, "rev-vdW-DF2 against r²SCAN+rVV10": {"on_each_member's_sign": {"agree": 5, "disagree": 0, "too_close_to_tell": 1}, "on_each_pair's_order": {"agree": 15, "disagree": 0}, "mean_difference": 0.0883, "mean_absolute_difference_as_percent_of_the_mean_size": 4.7, "mean_absolute_difference_in_changes_between_members_as_percent_of_their_mean_size": 4.0}, "ωB97M-V against r²SCAN+rVV10": {"on_each_member's_sign": {"agree": 4, "disagree": 0, "too_close_to_tell": 1}, "on_each_pair's_order": {"agree": 10, "disagree": 0}, "mean_difference": 0.016, "mean_absolute_difference_as_percent_of_the_mean_size": 1.4, "mean_absolute_difference_in_changes_between_members_as_percent_of_their_mean_size": 1.0}, "RPBE against r²SCAN+rVV10": {"on_each_member's_sign": {"agree": 5, "disagree": 0, "too_close_to_tell": 1}, "on_each_pair's_order": {"agree": 15, "disagree": 0}, "mean_difference": 0.582, "mean_absolute_difference_as_percent_of_the_mean_size": 30.9, "mean_absolute_difference_in_changes_between_members_as_percent_of_their_mean_size": 8.9}}}]}